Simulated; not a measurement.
{"material": "amorphous SiO₂/largely crystalline HfO₂ with an oxide layer of 75% Ge and 25% Ba", "family": "dipole layers between amorphous silica and largely crystalline hafnia", "design": {"dopant": "Ba", "codopant": "Ge", "share": 75}, "added_cations_1e14_per_cm2": {"Ba": 1.81, "Ge": 5.44}, "method": "Learned potentials made this structure. NEP89 quenched the two films, and PET-MAD relaxed them, and then, with every mass set to 25 u, melted the middle of the stack at 5000 K, held it at 3200 K for 4.5 ps, cooled it to 1400 K in 9 ps and then to 100 K, and relaxed it. r²SCAN at 500 eV (PAW, Γ point, dipole correction) then relaxed it for up to 12 steps, towards 0.12 eV/Å. Atoms tagged 0 stayed where the potentials put them, and those tagged 2 moved as one body. The undoped stacks' and crystalline oxides' values were calculated beforehand in the DFT code, with the same PAW files. A threshold shift is the vacuum step of a blank, which is the same stack with a layer of HfO₂, less this stack's.", "check_against_measurements": "This method missed its check: for six elements, differences between mean shifts were 0.32 V off, where 0.25 was allowed and predicting no change gives 0.44. That supports a large change's direction, and not its size. The other quantities are unchecked. No measured shift was compared for Ba. No measured shift was compared for Ge.", "limits": "There is no silicon channel, gate metal or fixed charge, and the layer was put at the interface by hand. The potentials have no explicit long-range electrostatics. PET-MAD's energies favour large dipoles more than r²SCAN's do, so it probably exaggerates differences between layers. The slab's free faces can set its gap. The melt's height is fixed by an assumed volume for each oxide, which the added thickness mostly repeats.", "note": "This is one small glass. Its step scatters from glass to glass by 0.6 to 1.2 V, depending on the layer, so only the mean of many is a prediction. A state's shares are as the DFT code divides it among the atoms, and another division would give other shares.", "zero_of_the_shifts": "The blank only adds HfO₂ to HfO₂, which should shift nothing, yet its vacuum step lies 0.26 ± 0.05 V from that of the stack with no layer, for an unknown cause. So the zero of these shifts is unsure by about that much, and those from the blank were mostly more negative than the measured ones.", "threshold_shift_of_all_cells_V": {"mean": -0.513, "standard_error": 0.077, "cells": 126, "mean_from_the_stack_with_no_layer": -0.243}, "r2SCAN": {"vacuum_step_hafnia_less_silica_eV": 1.025, "slab_gap_eV": 1.887, "highest_filled_state_shares": {"O": 0.94, "Si": 0.0, "Hf": 0.05, "Ge": 0.01, "Ba": 0.0}, "lowest_empty_state_shares": {"O": 0.52, "Si": 0.48, "Hf": 0.0, "Ge": 0.0, "Ba": 0.0}, "threshold_shift_V": -2.618, "largest_force_left_eV_per_angstrom": 0.051, "dopants": {"Ba": {"effective_coordination_number": 4.72, "oxygen_bond_angstrom": 2.683, "share_of_its_oxygens_on_Si": 0.33, "share_of_its_oxygens_on_Hf": 0.67}, "Ge": {"effective_coordination_number": 4.13, "oxygen_bond_angstrom": 1.78, "share_of_its_oxygens_on_Si": 0.29, "share_of_its_oxygens_on_Hf": 0.67}}, "Si_O_Si_bridges": 43, "oxygens_on_one_Si": 9, "O_O_bonds": 0}, "structure_from_the_learned_potentials": {"cell_angstrom": [10.5, 10.5, 29.0], "elements": "O O O Si O O Si O O Si Si Si O O Si Si O Si O Si O Si Si Si O O Si O Si O O O Si Si O O Si O O Si O O Si O O O O O O O O O O Si O Si Si O O Si O O O O O O O O Si O O O O O O O Hf Hf Hf Hf Hf Hf O Hf O Hf O O O O Hf O Hf O O O Hf O O Hf O O O O O O Hf Hf O O O O Hf Hf O O O O O O O O O O Hf O O O O O Hf Hf Hf Hf O Hf O Hf O O O O O Hf O Ge Ge O O O Ge O O O Ge O O Ba O Ba O O O Ge O Ge", "tags": "1001000010000011101111011111001000101000010000101111001100011000011101012112222121111112122211222211221111112121212121112122212122112222121212211111111111111111111111", "positions_angstrom": [[1.0, 10.241, 12.583], [1.394, 6.51, 7.287], [8.62, 4.161, 5.03], [0.342, 6.638, 10.94], [8.257, 10.079, 8.569], [5.277, 7.773, 5.501], [3.845, 8.242, 6.069], [9.301, 0.424, 6.468], [5.132, 7.896, 10.221], [4.896, 7.31, 8.78], [1.675, 0.043, 8.655], [8.517, 4.153, 8.158], [9.757, 8.275, 7.201], [2.667, 0.768, 7.618], [8.341, 10.209, 10.191], [7.068, 2.48, 10.912], [5.895, 2.154, 11.952], [6.628, 7.547, 6.355], [4.015, 5.833, 9.207], [2.912, 2.543, 13.675], [4.253, 1.87, 9.822], [6.373, 7.958, 11.313], [4.367, 3.67, 6.072], [5.102, 9.205, 13.893], [9.79, 9.761, 10.716], [9.7, 5.627, 11.487], [8.19, 5.301, 10.976], [9.09, 9.236, 13.31], [2.022, 5.938, 5.904], [6.277, 7.185, 7.922], [7.255, 9.178, 10.791], [3.202, 4.806, 5.938], [3.911, 0.792, 6.608], [8.727, 9.536, 7.119], [6.48, 2.796, 9.412], [3.847, 7.892, 7.673], [10.233, 9.277, 12.236], [3.892, 2.138, 5.65], [4.679, 3.568, 7.662], [0.535, 7.675, 8.007], [0.061, 2.708, 6.198], [4.256, 6.085, 14.408], [7.195, 4.681, 5.7], [7.486, 8.92, 6.287], [1.434, 8.998, 8.251], [0.747, 5.16, 5.188], [6.369, 5.771, 16.542], [3.81, 9.864, 5.827], [0.029, 7.066, 9.413], [8.051, 1.213, 10.726], [2.202, 3.956, 13.935], [5.677, 8.256, 12.701], [7.202, 4.192, 7.238], [10.064, 4.243, 5.849], [7.172, 6.52, 11.343], [2.802, 5.091, 9.887], [5.148, 2.332, 8.59], [7.341, 6.294, 5.639], [0.371, 0.977, 8.454], [2.837, 2.004, 10.506], [2.109, 0.6, 10.134], [2.702, 7.331, 5.315], [9.688, 4.899, 7.3], [8.979, 2.593, 8.274], [5.714, 4.137, 5.222], [2.082, 1.363, 14.392], [2.437, 3.553, 9.824], [8.26, 5.114, 9.393], [9.943, 1.676, 7.322], [0.498, 7.842, 11.938], [5.21, 1.019, 7.603], [3.509, 9.404, 13.652], [10.002, 0.871, 23.97], [10.042, 9.668, 20.311], [8.229, 6.807, 18.376], [1.252, 3.264, 21.954], [3.005, 4.681, 22.436], [1.252, 2.018, 23.542], [8.258, 7.263, 23.545], [9.974, 5.652, 18.565], [6.504, 4.682, 22.435], [6.536, 5.599, 18.555], [0.721, 9.176, 17.884], [8.213, 8.21, 19.817], [8.264, 4.293, 18.196], [8.303, 3.146, 19.876], [6.527, 9.748, 20.301], [8.264, 8.512, 21.963], [2.831, 2.267, 12.059], [1.254, 5.792, 22.155], [10.005, 9.927, 22.448], [1.256, 8.513, 21.962], [1.528, 2.76, 19.864], [5.599, 8.556, 15.274], [10.008, 8.559, 23.925], [3.004, 8.561, 23.918], [8.254, 2.016, 23.54], [3.002, 3.314, 23.911], [2.915, 6.992, 20.09], [4.737, 6.963, 16.163], [10.003, 3.312, 23.916], [4.753, 0.543, 22.152], [10.044, 7.186, 20.005], [8.111, 9.686, 18.366], [3.064, 5.147, 16.551], [2.964, 9.616, 20.207], [4.642, 8.036, 19.881], [1.08, 7.46, 16.298], [4.756, 5.796, 22.147], [3.56, 1.932, 19.819], [6.501, 3.312, 23.906], [2.945, 4.319, 20.378], [3.002, 9.929, 22.445], [3.671, 0.294, 18.496], [3.009, 6.118, 23.964], [6.58, 4.407, 20.349], [8.256, 0.539, 22.156], [1.474, 1.019, 18.646], [10.086, 2.007, 20.056], [6.401, 1.944, 20.202], [3.003, 0.873, 23.967], [4.827, 4.066, 18.616], [1.251, 0.541, 22.157], [4.751, 3.269, 21.952], [6.503, 9.93, 22.444], [10.088, 6.052, 16.567], [6.505, 6.119, 23.963], [8.155, 1.577, 18.524], [8.259, 3.264, 21.954], [8.256, 5.792, 22.152], [9.872, 0.472, 18.767], [2.964, 5.367, 18.612], [4.752, 2.019, 23.536], [4.757, 7.265, 23.542], [10.004, 6.117, 23.968], [10.005, 4.679, 22.44], [4.434, 2.595, 14.198], [1.255, 7.264, 23.547], [10.19, 0.867, 16.717], [6.506, 8.561, 23.916], [1.326, 6.711, 18.281], [4.755, 8.518, 21.96], [6.501, 0.872, 23.965], [1.277, 8.227, 19.795], [4.672, 9.105, 18.297], [2.715, 5.388, 14.82], [4.97, 3.053, 20.054], [2.941, 0.32, 16.636], [1.017, 9.455, 15.295], [5.5, 0.959, 17.934], [6.775, 0.499, 19.011], [6.464, 7.129, 20.06], [1.205, 4.112, 18.482], [1.832, 5.897, 10.816], [5.95, 1.89, 13.693], [4.677, 6.564, 18.303], [7.346, 2.318, 14.553], [8.279, 4.607, 15.406], [9.8, 4.53, 20.338], [8.105, 10.255, 15.392], [1.4, 6.495, 14.578], [2.97, 7.824, 16.462], [5.863, 0.134, 13.816], [1.991, 10.162, 13.984], [7.775, 3.836, 11.531], [1.247, 0.087, 16.799]]}, "structure_after_r2SCAN": {"cell_angstrom": [10.5, 10.5, 29.0], "elements": "O O O Si O O Si O O Si Si Si O O Si Si O Si O Si O Si Si Si O O Si O Si O O O Si Si O O Si O O Si O O Si O O O O O O O O O O Si O Si Si O O Si O O O O O O O O Si O O O O O O O Hf Hf Hf Hf Hf Hf O Hf O Hf O O O O Hf O Hf O O O Hf O O Hf O O O O O O Hf Hf O O O O Hf Hf O O O O O O O O O O Hf O O O O O Hf Hf Hf Hf O Hf O Hf O O O O O Hf O Ge Ge O O O Ge O O O Ge O O Ba O Ba O O O Ge O Ge", "tags": "1001000010000011101111011111001000101000010000101111001100011000011101012112222121111112122211222211221111112121212121112122212122112222121212211111111111111111111111", "positions_angstrom": [[1.22, 10.035, 12.572], [1.394, 6.51, 7.287], [8.62, 4.161, 5.03], [0.32, 6.599, 10.932], [8.257, 10.079, 8.569], [5.277, 7.773, 5.501], [3.845, 8.242, 6.069], [9.301, 0.424, 6.468], [5.191, 7.914, 10.202], [4.896, 7.31, 8.78], [1.675, 0.043, 8.655], [8.517, 4.153, 8.158], [9.757, 8.275, 7.201], [2.667, 0.768, 7.618], [8.417, 10.165, 10.203], [7.082, 2.4, 10.914], [5.952, 2.026, 11.975], [6.628, 7.547, 6.355], [4.036, 5.843, 9.225], [2.991, 2.46, 13.736], [4.249, 1.876, 9.815], [6.428, 7.915, 11.316], [4.367, 3.67, 6.072], [5.236, 9.106, 13.963], [9.895, 9.781, 10.713], [9.733, 5.5, 11.402], [8.193, 5.235, 10.97], [9.173, 9.416, 13.325], [2.022, 5.938, 5.904], [6.277, 7.185, 7.922], [7.381, 9.083, 10.795], [3.202, 4.806, 5.938], [3.911, 0.792, 6.608], [8.727, 9.536, 7.119], [6.492, 2.743, 9.41], [3.847, 7.892, 7.673], [10.309, 9.288, 12.259], [3.892, 2.138, 5.65], [4.679, 3.568, 7.662], [0.535, 7.675, 8.007], [0.061, 2.708, 6.198], [4.415, 5.955, 14.477], [7.195, 4.681, 5.7], [7.486, 8.92, 6.287], [1.434, 8.998, 8.251], [0.747, 5.16, 5.188], [6.576, 5.742, 16.705], [3.81, 9.864, 5.827], [0.022, 7.064, 9.404], [8.098, 1.168, 10.701], [2.322, 3.866, 14.096], [5.742, 8.198, 12.703], [7.202, 4.192, 7.238], [10.064, 4.243, 5.849], [7.191, 6.459, 11.332], [2.829, 5.096, 9.927], [5.148, 2.332, 8.59], [7.341, 6.294, 5.639], [0.371, 0.977, 8.454], [2.852, 2.0, 10.546], [2.117, 0.608, 10.127], [2.702, 7.331, 5.315], [9.688, 4.899, 7.3], [8.979, 2.593, 8.274], [5.714, 4.137, 5.222], [2.127, 1.268, 14.383], [2.453, 3.564, 9.875], [8.221, 5.108, 9.374], [9.943, 1.676, 7.322], [0.344, 7.749, 11.988], [5.21, 1.019, 7.603], [3.644, 9.318, 13.758], [10.178, 0.954, 24.118], [10.207, 9.742, 20.429], [8.41, 6.88, 18.564], [1.429, 3.347, 22.102], [3.181, 4.764, 22.583], [1.428, 2.102, 23.69], [8.434, 7.346, 23.693], [10.165, 5.738, 18.738], [6.68, 4.766, 22.583], [6.716, 5.686, 18.751], [0.917, 9.219, 17.998], [8.397, 8.304, 19.975], [8.476, 4.368, 18.36], [8.483, 3.22, 20.035], [6.696, 9.841, 20.432], [8.44, 8.596, 22.11], [2.884, 2.257, 12.095], [1.43, 5.875, 22.303], [10.181, 10.011, 22.596], [1.432, 8.596, 22.11], [1.661, 2.849, 20.01], [5.784, 8.421, 15.302], [10.184, 8.643, 24.072], [3.18, 8.645, 24.066], [8.43, 2.1, 23.688], [3.178, 3.397, 24.058], [3.107, 7.062, 20.246], [4.916, 6.837, 16.25], [10.179, 3.396, 24.063], [4.929, 0.626, 22.299], [10.239, 7.26, 20.168], [8.273, 9.761, 18.49], [3.295, 5.148, 16.682], [3.114, 9.704, 20.331], [4.813, 8.136, 20.018], [1.287, 7.465, 16.437], [4.932, 5.879, 22.295], [3.693, 1.996, 19.967], [6.677, 3.396, 24.054], [3.087, 4.39, 20.525], [3.178, 10.013, 22.592], [3.8, 0.383, 18.598], [3.185, 6.202, 24.111], [6.824, 4.514, 20.497], [8.432, 0.623, 22.304], [1.614, 1.107, 18.742], [10.246, 2.058, 20.201], [6.565, 2.025, 20.345], [3.179, 0.956, 24.114], [5.005, 4.152, 18.829], [1.428, 0.624, 22.305], [4.927, 3.352, 22.1], [6.679, 10.014, 22.591], [10.239, 6.129, 16.729], [6.681, 6.202, 24.11], [8.319, 1.66, 18.66], [8.436, 3.347, 22.102], [8.432, 5.876, 22.299], [10.042, 0.547, 18.896], [3.159, 5.431, 18.786], [4.928, 2.102, 23.684], [4.933, 7.349, 23.689], [10.18, 6.201, 24.115], [10.181, 4.762, 22.588], [4.521, 2.444, 14.221], [1.432, 7.348, 23.694], [10.321, 0.878, 16.796], [6.682, 8.644, 24.063], [1.53, 6.775, 18.423], [4.931, 8.601, 22.107], [6.677, 0.956, 24.112], [1.466, 8.296, 19.958], [4.804, 9.21, 18.432], [2.867, 5.31, 14.955], [5.109, 3.082, 20.226], [3.072, 0.372, 16.718], [1.145, 9.417, 15.395], [5.64, 1.064, 18.075], [6.929, 0.59, 19.139], [6.627, 7.235, 20.206], [1.4, 4.176, 18.594], [1.844, 5.944, 10.792], [6.053, 1.779, 13.733], [4.861, 6.64, 18.421], [7.44, 2.243, 14.583], [8.49, 4.421, 15.752], [10.029, 4.574, 20.476], [8.205, 10.205, 15.554], [1.557, 6.418, 14.727], [3.186, 7.801, 16.507], [6.01, 0.026, 13.87], [2.11, 10.05, 14.053], [7.777, 3.769, 11.495], [1.384, 0.113, 16.893]]}, "run_times": ["melt and quench of 2 cells with the learned potential PET-MAD, 64 runs (166 atoms): 2,185 to 6,612 s each on 4 vCPUs (AMD EPYC, Intel Xeon).", "r²SCAN relaxation, 128 runs (166 atoms): 106 to 1,053 s each on 16 vCPUs (AMD EPYC, Intel Xeon).", "HSE06 single point, 4 runs (166 atoms): 388 to 528 s each on 16 vCPUs (AMD EPYC)."]}